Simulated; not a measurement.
{"formula": "Ba6Ge2ON", "space_group": "Fm-3m", "property": "optical response and colour of a metal", "method": {"name": "r²SCAN+rVV10", "program": "dft", "known_error": "In our tests on 21 metals, its reflectance near 633 nm missed the measured one by 4 percentage points in the median, but by 19 to 28 in copper, TiN and AuAl₂, and in an earlier test by 38 in VN."}, "notes": ["The spectrum is that of independent particles, without local fields or spin–orbit coupling. The free electrons' damping isn't calculated, but taken as 0.1 eV. The transitions between bands are smeared by 0.1 eV, and their lifetimes, which would smooth peaks and dips, are left out.", "A reflectance is a flat surface's at normal incidence, and the colour is that of its mirror reflection in daylight. They and ε are means over polarisations. The film is free-standing and has that mean ε, and the sunlight is AM1.5G. The sphere is far smaller than the wavelength, and a value for a range is a mean over photon energy.", "The lowest plasmon is taken as the first energy at which ε₁ rises through zero with an ε₂ under 2, or under 5 if that zero is sharp. The strongest peak of energy loss can lie far higher."], "structure": {"cell": {"a": 10.767}, "sites": [["Ba", "24e", 0.2513, 0, 0], ["Ge", "8c", 0.25, 0.25, 0.25], ["O", "4a", 0, 0, 0], ["N", "4b", 0.5, 0.5, 0.5]], "relaxed_in": "r²SCAN+rVV10", "starting_structure": "a calculated one from the Alexandria database"}, "values": {"unscreened_plasma_energy_of_free_electrons_eV": 2.35, "lowest_plasmon_eV": 0.91, "interband_onset_eV": null, "width_of_clear_window_above_plasmon_eV": 0.0, "reflectance_percent": {"450 nm": 37, "550 nm": 33, "633 nm": 31, "650 nm": 31}, "permittivity_at_633_nm": {"ε1": 7.6, "ε2": 7.1}, "interband_ε2": {"0.5 eV": 7.4, "0.75 eV": 3.0, "1 eV": 1.3, "1.25 eV": 3.6, "1.5 eV": 5.2, "2 eV": 7.1, "3 eV": 8.7, "5 eV": 4.4}, "colour_CIELAB": {"L*": 64, "a*": 0, "b*": -4, "C*": 4}, "sunlight_absorbed_by_an_opaque_piece_percent": 67, "daylight_through_a_10_nm_film_percent": 45, "absorption_of_a_small_sphere_in_water_um2_per_um3": {"400 to 700 nm": 14, "700 to 1350 nm": 5.2}, "mean_interband_ε2_from_800_to_2500_nm": 3.6}, "ground_state": {"method": "r²SCAN+rVV10", "program": "dft", "energy_above_hull_meV_per_atom": 50, "magnetic_order": "none"}, "notes_on_the_results": {"notes": ["With the transitions between bands, the lowest plasmon lies at 0.91 eV, where the mean ε₁ rises through zero and ε₂, with the free electrons' part, is 2.3. With such a loss a zero counts only if its width is under a fifth of its energy, and this one's width is 0.15 eV, which depends on the assumed damping.", "Up to 8 eV, the mean ε₂ of the transitions between bands has local peaks of 10 at 2.8 eV, 3.9 at 6.4 eV and 3.4 at 7.6 eV. It is already over 1 at 0.3 eV, the lowest energy that is looked at, so no onset is given. It is over 1 at the plasmon, so no clear window, in which it would stay under 1, opens there.", "Between 0.5 and 5 eV, a small sphere of it in water absorbs with its most prominent peak at 0.82 eV, where its cross-section for each volume is 27 μm² per μm³ and ε is −2.8 + 3.2i. By 5 eV that cross-section has risen further, to 77. The sphere's plasmon needs ε₁ near −3.5 and a small ε₂."]}, "run_times": {"this_property": ["r²SCAN+rVV10 single point with independent-particle optics (10 atoms, 6×6×6 k-mesh, 164 bands, k·p interpolation between the k-points): 92 s on 4 vCPUs (Intel Xeon)."]}}